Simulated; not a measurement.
{"formula": "TaMo2B2", "space_group": "P4/mbm", "property": "surface energy and work function", "of": {"face": "(1 1 0)", "terminations": ["Mo, with 2 Ta at 0.65 Å beneath it as cut", "B, with Mo2B2 at 0.95 Å beneath it as cut"]}, "method": {"name": "r²SCAN on a slab", "program": "dft", "known_error": "In our r²SCAN tests, work functions were 0.2 eV too low on average and up to 0.7 (37 faces of 16 crystals), and five elements' mean surface energies within 21% of measurement; compounds' are untested."}, "notes": ["The surface stress is rough: in our test on one face of a metal, it went from 0.8 to 1.9 N/m with the mesh and the thickness.", "The cut breaks 22.0 Mo–B (2.38 to 2.44 Å), 18.3 Mo–Mo (3.00 to 3.18 Å), 14.6 Ta–B (2.47 Å) and 14.6 Ta–Mo (2.75 Å) bonds per nm², for the two new faces together.", "The slab's two sides differ, so its energy and stress are their means, and any pair of numbers is in the order of the terminations.", "The slab is bare and stoichiometric. A learned potential (PET-OMat) chose its cut and starting positions, from which r²SCAN relaxed it, with its middle held. A reconstruction may have been missed, and no other thickness was tried.", "The values leave out spin–orbit coupling."], "values": {"mean_surface_energy_J_per_m2": 3.09, "work_function_eV": [4.7, 5.1], "mean_tensile_surface_stress_averaged_over_directions_N_per_m": 4.5, "outer_atoms_move_out_from_slab_middle_A": [{"Mo": -0.28}, {"B": -0.27}]}, "structure": {"cell": {"a": 6.093, "c": 3.172}, "sites": [["Ta", "2a", 0, 0, 0], ["Mo", "4h", 0.1741, 0.6741, 0.5], ["B", "4g", 0.3894, 0.8894, 0]], "relaxed_in": "r²SCAN", "starting_structure": "a calculated one from the Materials Project", "slab": {"atoms": 30, "thickness_A": 12.9, "surface_cell": {"a": 3.17, "b": 8.62, "gamma": 90.0}}}, "ground_state": {"method": "r²SCAN", "program": "dft", "energy_above_hull_meV_per_atom": 97, "magnetic_order": "none"}, "run_times": {"this_property": ["The learned potential PET-OMat, first guess at the structure, which DFT may not use (10 atoms): 7 s on 4 vCPUs (AMD EPYC).", "The learned potential PET-OMat, screening and relaxations of candidate slabs, 3 runs (at most 112 atoms): from 52 s (1 face) to 2.1 min (11 faces) on 16 vCPUs, summing to 4.0 min.", "r²SCAN relaxation in a fixed cell, 3 runs (cell with vacuum, 6 steps): from 40 s (30 atoms, 72 k-points) to 48 s (50 atoms, 30 k-points) on 16 vCPUs (AMD EPYC), summing to 2.2 min.", "r²SCAN single point, 6 runs: from 14 s (10 atoms, 1,782 k-points) to 44 s (50 atoms, 63 k-points, cell with vacuum) on 16 vCPUs (AMD EPYC), summing to 2.8 min.", "Together these used 2.4 vCPU-hours.", "These runs were for 3 cuts of its faces together."]}}